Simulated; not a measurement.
{"formula": "SrAg2In3", "space_group": "C2/m", "property": "relaxed structure and formation energy", "method": {"name": "r²SCAN", "program": "dft", "known_error": "On alloys and other crystals with few anions or none in our tests, it missed measured formation enthalpies by 0.05 eV per atom and volumes by 1.5% on average. Its competing phases and elements may have used any of our builds. Put on one zero, their energies agreed within 0.13 meV per atom in nine of ten, but about one magnetic run in fifty ended in another state."}, "notes": ["A learned potential took the relaxation's first steps, and DFT finished it. No distortion of lower symmetry was looked for, except any that an order of spins or orbitals brings, so the crystal may be unstable against one.", "The hull is built from a list of measured and predicted phases of these elements, in the same method. Most of those were relaxed by a learned potential and then loosely by DFT, which in a few left the potential's cell as it was.", "In our tests the cohesive energies of 22 transition metals missed by 0.4 eV per atom on average, and a compound carries its elements' errors in proportion.", "The states at the Fermi level are averaged over about 0.1 eV.", "A label such as Sr1 counts that element's sites, in the structure's order.", "The formation energy is relative to fcc Sr (ferromagnetic in r²SCAN, unlike the real metal; the moments lower that metal by about 8 meV per Sr atom), fcc Ag and tetragonal In.", "Our list of phases has no other structure of this formula, so none was compared."], "structure": {"cell": {"a": 18.302, "b": 4.568, "c": 11.27, "beta": 106.5}, "sites": [["Sr", "2a", 0, 0, 0], ["Sr", "4i", 0.1571, 0, 0.7023], ["Ag", "4i", 0.2004, 0, 0.1201], ["Ag", "4i", 0.3561, 0, 0.5385], ["Ag", "4i", 0.4723, 0, 0.218], ["In", "2d", 0, 0.5, 0.5], ["In", "4i", 0.0434, 0, 0.3512], ["In", "4i", 0.2129, 0, 0.3767], ["In", "4i", 0.3308, 0, 0.04], ["In", "4i", 0.3753, 0, 0.8035]], "relaxed_in": "r²SCAN", "before_relaxation": {"source": "a calculated one from the Alexandria database", "space_group": "C2/m", "cell": {"a": 18.487, "b": 4.601, "c": 11.373, "beta": 106}, "sites": [["Sr", "2a", 0, 0, 0], ["Sr", "4i", 0.1582, 0, 0.7019], ["Ag", "4i", 0.1992, 0, 0.1238], ["Ag", "4i", 0.3564, 0, 0.5363], ["Ag", "4i", 0.4676, 0, 0.2142], ["In", "2d", 0, 0.5, 0.5], ["In", "4i", 0.0418, 0, 0.348], ["In", "4i", 0.2127, 0, 0.3793], ["In", "4i", 0.328, 0, 0.0377], ["In", "4i", 0.3784, 0, 0.803]]}}, "values": {"formation_energy_eV_per_atom": -0.319, "energy_above_hull_meV_per_atom": 29, "cohesive_energy_eV_per_atom": 2.77, "band_gap_eV": 0.0, "states_at_fermi_level_per_eV_per_atom": 0.33, "unenhanced_sommerfeld_coefficient_mJ_per_K2_per_mol_of_atoms": 0.78, "density_g_per_cm3": 7.14, "volume_Å3_per_atom": 25.1, "magnetic_order": "none", "dimensions_of_bonding": 3, "is_polar": false, "nearest_neighbours_Å": {"Ag–In": 2.74, "Sr–Ag": 3.5}, "neighbours": {"Sr1": "6 Ag (4 at 3.50 and 2 at 3.53 Å) and 10 In (4 at 3.53, 2 at 3.81 and 4 at 3.97 Å)", "Sr2": "6 Ag (2 at 3.50, 2 at 3.58 and 2 at 3.61 Å) and 9 In at 3.54 to 3.91 Å", "Ag1": "6 In at 2.78 to 2.93 Å and 3 Sr (1 at 3.53 and 2 at 3.61 Å)", "Ag2": "7 In at 2.74 to 2.97 Å and 2 Sr at 3.50 Å", "Ag3": "5 In at 2.79 to 3.07 Å, 4 Sr (2 at 3.50 and 2 at 3.58 Å) and 1 Ag at 3.53 Å", "In1": "4 Ag (2 at 2.79 and 2 at 3.07 Å), 4 In at 3.07 Å and 4 Sr at 3.87 Å", "In2": "4 Ag (2 at 2.84 and 2 at 2.97 Å), 5 In (1 at 3.03, 2 at 3.07 and 2 at 3.46 Å) and 3 Sr (1 at 3.54, 1 at 3.81 and 1 at 3.91 Å)", "In3": "4 Ag (1 at 2.74, 1 at 2.84 and 2 at 2.90 Å), 5 In (1 at 3.03, 2 at 3.18 and 2 at 3.56 Å) and 2 Sr at 3.59 Å", "In4": "4 Ag (1 at 2.78, 1 at 2.79 and 2 at 2.87 Å), 1 In at 3.00 Å and 4 Sr (2 at 3.65 and 2 at 3.97 Å) [2 more In at 3.64 Å]", "In5": "4 Ag (1 at 2.87, 1 at 2.91 and 2 at 2.93 Å), 5 In (1 at 3.00, 2 at 3.18 and 2 at 3.46 Å) and 3 Sr (2 at 3.53 and 1 at 3.83 Å) [distorted cuboctahedron]"}, "lowest_mixture_of_other_formulas": [{"formula": "SrAgIn3", "space_group": "I4mm", "share_of_atoms": 0.694, "formation_energy_eV_per_atom": -0.415, "structure_is_by_analogy": true}, {"formula": "Ag7In", "space_group": "Fm-3m", "share_of_atoms": 0.222, "formation_energy_eV_per_atom": -0.032, "structure_is_from": "Alexandria"}, {"formula": "SrIn2", "space_group": "P6_3/mmc", "share_of_atoms": 0.083, "formation_energy_eV_per_atom": -0.621, "structure_is_from": "the Materials Project"}], "energy_above_that_mixture_meV_per_atom": 29}, "notes_on_the_results": {"notes": ["The relaxed crystal is itself among the listed phases, one from Alexandria.", "No lower state came from starting with parallel spins."]}, "run_times": {"relaxation_and_ground_state": ["The learned potential PET-MAD, first guess at the structure, which DFT may not use (18 atoms): 12 s on 4 vCPUs (AMD EPYC).", "r²SCAN single point, 4 runs (18 atoms): from 25 s (25 k-points, spin-polarised) to 81 s (240 k-points) on 4 vCPUs, summing to 3.1 min.", "r²SCAN single point (18 atoms, 96 k-points, spin-polarised, light settings): 22 s on 16 vCPUs (Intel Xeon).", "r²SCAN relaxation (18 atoms, 96 k-points, 5 steps): 66 s on 4 vCPUs (AMD EPYC).", "r²SCAN single point with band energies (18 atoms, 120 k-points, bands at 138 k-points): 41 s on 16 vCPUs (AMD EPYC).", "Together these used 34 vCPU-minutes."]}}